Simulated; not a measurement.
{"formula": "BiGaV2O8", "space_group": "P-3m1", "property": "electronic permittivity and Born charges", "method": {"name": "HSE06 perturbation theory, with the ions held, on the structure from r²SCAN", "program": "dft", "known_error": "In our tests of HSE06 on 19 crystals without moments, the electronic permittivity was typically 2% from the measured one, and at worst 35% too low."}, "notes": ["The indices and the reflectance, at normal incidence, hold well below the gap and above the vibrations, and the polarisability is by Clausius and Mossotti's relation. A single permittivity is a mean over directions, and the single index and the reflectance follow from the mean electronic permittivity. The principal indices are listed lowest first, and the birefringence is their spread.", "Tensors have x along a and y in the plane of a and b, and a Born tensor is that of the atom at its site's listed position, with a row for each direction of the field. An element's sites are numbered in the structure's order.", "The values leave out spin–orbit coupling.", "The remaining notes are on the crystal's structure and ground state.", "With spin–orbit coupling a gap in r²SCAN is usually too narrow, so it needn't be nearer the real one than the gap without."], "caution": "Some of these results are doubtful; see the notes after them.", "structure": {"cell": {"a": 5.525, "c": 6.265}, "sites": [["Bi", "1a", 0, 0, 0], ["Ga", "1b", 0, 0, 0.5], ["V", "2d", "1/3", "2/3", 0.2249], ["O", "2d", "1/3", "2/3", 0.9656], ["O", "6i", 0.1581, 0.8419, 0.3005]], "relaxed_in": "r²SCAN", "starting_structure": "a calculated one from the Alexandria database"}, "values": {"electronic_permittivity": 4.11, "refractive_index": 2.03, "principal_refractive_indices": [1.908, 2.083, 2.083], "birefringence": 0.175, "reflectance_below_the_gap": 0.115, "electronic_polarisability_Å3_per_formula_unit": 20.1, "electronic_permittivity_tensor": [[4.34, 0, 0], [0, 4.34, 0], [0, 0, 3.64]], "born_charges_e": [{"site": "Bi", "mean": 4.67, "tensor": [[4.6, 0, 0], [0, 4.6, 0], [0, 0, 4.8]]}, {"site": "Ga", "mean": 4.51, "tensor": [[4.16, 0, 0], [0, 4.16, 0], [0, 0, 5.22]]}, {"site": "V", "mean": 4.05, "tensor": [[4.93, 0, 0], [0, 4.93, 0], [0, 0, 2.31]]}, {"site": "O1", "mean": -1.13, "tensor": [[-0.8, 0, 0], [0, -0.8, 0], [0, 0, -1.8]]}, {"site": "O2", "mean": -2.5, "tensor": [[-3.81, 1.68, 0.17], [1.68, -1.86, -0.1], [0.31, -0.18, -1.84]]}]}, "ground_state": {"method": "r²SCAN", "program": "dft", "energy_above_hull_meV_per_atom": 78, "magnetic_order": "none"}, "notes_on_the_results": {"notes": ["The structure's stability wasn't tested in HSE06. In r²SCAN a vibration at Γ is imaginary, at 47i cm⁻¹.", "The remaining notes are on the crystal's structure and ground state.", "Without spin–orbit coupling, a wide gap in r²SCAN of an oxide of Bi is typically within about 10% of the measured edge of absorption."]}, "run_times": {"this_property": ["HSE06 single point (12 atoms, 18 k-points): 6 s on 16 vCPUs (AMD EPYC).", "HSE06 DFPT permittivity and Born charges with their ground state (12 atoms, 18 k-points, further k-points of its own for the field's response): 40 s on 16 vCPUs (Intel Xeon).", "Together these used 12 vCPU-minutes."]}}